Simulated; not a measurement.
{"material": "amorphous Hf₅₁La₃₇Zr₁₂ oxynitride with 46% N", "family": "amorphous high-κ oxides", "design": {"base": "Hf", "second": "Zr", "second_percent": 12, "third": "La", "third_percent": 37, "fourth": null, "fourth_percent": 0, "nitrogen": 46}, "nominal_atomic_percent": {"Hf": 20.6, "La": 14.95, "N": 27.42, "O": 32.19, "Zr": 4.85}, "method": "One cell of this glass, which learned potentials quenched from the melt and DFT then relaxed. One cell's values scatter about the glass's. Springs kept the hot anions from pairing. So fast a quench leaves more disorder than a real glass has, and the composition may really crystallise or unmix. VASP then calculated the cells in r²SCAN+rVV10 at one k-point, without spin. A cell counts as relaxed if no force is over 0.15 eV/Å. A learned potential proposes how the ions follow a strain or a field, and directions in which it slides are pinned. That can leave one cell's modulus a fifth too high. The moduli are Voigt's averages, an upper bound. Neighbours are counted within 1.32 times the cation's usual distance to its three nearest anions, and their means are over the cations. The mean bond length averages each kind of bond's median. The formation energy is from the elements' crystals and molecules, whose runs had their own cutoff and k-meshes, with no correction. The electrons' responses are plain r²SCAN's. The spectrum is of independent electrons on a finer mesh, with the empty bands raised by HSE06's shift. Tauc's line is fitted where α is 30,000 to 200,000 per cm, and no gap is given where it ends well below the cells' lowest transitions. The index is at 633 nm, from ε∞ in a finite field, with that spectrum's dispersion.", "check_against_measurements": {"summary": "Against measurements on dense films and bulk glasses of oxides and oxynitrides, this method's mean error, and its root-mean-square error in a change, were: density 1% low and 5% (45 cases); Young's modulus 18% low and 21% (29 cases); index 1% high and 3% (34 cases); dielectric constant κ 3% low and 37% (76 cases); Tauc gap 13% low and 23% (31 cases, and 1 with no value). Over amorphous materials of all sorts, they were 1% high and 2% for 50 bond lengths, and 1% high and 13% for 53 coordination numbers. No formation energy or thermal conductivity was compared.", "properties": {"density": {"bar": "met", "least_change_taken_as_resolved": "12%"}, "Young's modulus": {"bar": "missed, with an error in a change of 21% (23% among films), against a bar of 11% and 64% for predicting no change", "least_change_taken_as_resolved": "26%"}, "refractive index": {"bar": "missed, with an error in a change of 4.1% among films, against a bar of 3.5% and 19% for predicting no change", "least_change_taken_as_resolved": "7%"}, "dielectric constant κ": {"bar": "missed, with an error in a change of 37% (45% among films), against a bar of 15% and 90% for predicting no change", "least_change_taken_as_resolved": "57%"}, "Tauc gap": {"bar": "missed, with an error in a change of 23%, against a bar of 9% and 39% for predicting no change", "least_change_taken_as_resolved": "26%"}, "mean bond length": {"bar": "missed, with an error in a change of 2.7% among films, against a bar of 2% and 22% for predicting no change", "least_change_taken_as_resolved": "4%"}, "mean coordination number": {"bar": "missed, with an error in a change of 13% (15% among films), against a bar of 10% and 69% for predicting no change", "least_change_taken_as_resolved": "17%"}}}, "known_limit": "In the comparison with measurements, five of nine films with much La or Zr had a calculated κ of 1.6 to 1.8 times the measured one, though two of LaLuO₃ had a third too little. So a rise in κ that comes from adding either may not be real.", "atoms_in_the_cell": {"Hf": 20, "La": 15, "N": 27, "O": 32, "Zr": 5}, "density_g_per_cm3": 7.994, "youngs_modulus_gpa": 101.938, "mean_coordination": 5.9, "mean_bond_length_angstrom": 2.291, "formation_energy_ev_per_atom": -2.731, "static_dielectric_constant": 27.235, "refractive_index": 2.464, "tauc_gap_ev": 3.271, "bulk_modulus_gpa": 104.104, "shear_modulus_gpa": 38.128, "electronic_dielectric_constant": 5.674, "hse06_gap_between_levels_at_gamma_ev": 3.244, "failures": [], "structure_from_the_learned_potential": {"cubic_cell_side_angstrom": 11.35, "positions_angstrom": {"Hf": [[4.673, 4.642, 10.365], [8.331, 1.593, 2.465], [10.775, 8.309, 10.575], [0.11, 2.799, 2.479], [6.403, 0.1, 8.414], [0.849, 0.167, 8.945], [6.126, 5.724, 7.136], [5.399, 10.294, 1.754], [1.116, 5.159, 0.565], [4.8, 8.382, 4.128], [5.869, 1.601, 0.321], [7.521, 10.664, 4.823], [3.472, 11.302, 6.796], [3.295, 2.395, 2.038], [3.847, 2.987, 7.606], [1.826, 2.194, 5.396], [7.976, 7.152, 5.245], [2.876, 5.117, 3.984], [0.415, 3.562, 8.454], [8.482, 4.476, 4.17]], "La": [[2.309, 6.587, 9.082], [10.795, 10.949, 4.594], [8.98, 4.274, 11.034], [6.785, 7.728, 10.223], [9.1, 9.771, 7.688], [0.028, 7.315, 3.145], [6.019, 5.547, 2.127], [2.984, 7.808, 1.197], [8.904, 0.285, 10.691], [8.871, 2.398, 6.925], [1.469, 8.512, 6.487], [8.275, 8.75, 2.178], [5.501, 2.67, 4.647], [0.528, 10.955, 1.148], [9.845, 6.267, 8.143]], "N": [[0.926, 9.489, 3.207], [4.288, 2.934, 0.047], [1.58, 1.173, 3.028], [1.598, 3.081, 0.939], [0.331, 2.006, 9.723], [9.155, 7.141, 10.3], [3.795, 9.359, 5.665], [10.688, 10.346, 9.601], [6.355, 9.566, 3.492], [2.368, 1.557, 7.619], [7.982, 6.305, 3.325], [7.679, 7.02, 7.458], [6.813, 10.139, 6.71], [3.746, 9.481, 2.686], [2.181, 0.223, 10.611], [5.819, 7.143, 5.542], [3.3, 3.791, 5.843], [4.848, 7.04, 8.372], [0.06, 2.872, 6.47], [7.813, 2.374, 0.492], [4.179, 3.862, 3.035], [3.127, 5.764, 11.155], [9.819, 5.785, 5.355], [4.718, 0.892, 1.951], [1.201, 3.76, 4.022], [7.192, 4.343, 5.774], [8.138, 1.087, 8.602]], "O": [[7.142, 1.175, 4.195], [5.315, 0.527, 10.118], [8.928, 11.043, 3.178], [4.61, 10.22, 8.241], [1.581, 11.203, 5.641], [1.493, 6.507, 4.976], [4.157, 6.676, 3.2], [2.675, 3.873, 9.098], [2.168, 10.15, 8.104], [9.134, 0.17, 6.034], [5.122, 1.382, 7.199], [10.294, 1.316, 1.503], [2.293, 8.613, 10.446], [9.661, 2.748, 3.66], [8.778, 8.874, 4.695], [0.224, 7.753, 8.724], [5.367, 4.161, 8.449], [7.165, 11.192, 1.087], [0.808, 5.423, 7.46], [10.096, 9.496, 0.82], [0.353, 5.047, 10.076], [10.648, 4.463, 1.451], [6.462, 7.807, 1.204], [9.7, 3.947, 8.66], [4.702, 9.391, 0.046], [7.181, 3.492, 2.93], [1.752, 5.94, 2.406], [10.873, 9.268, 6.231], [3.677, 0.986, 4.949], [7.389, 9.906, 9.513], [6.442, 5.258, 11.07], [0.455, 7.224, 0.674]], "Zr": [[2.65, 10.794, 3.791], [0.249, 4.858, 5.605], [2.277, 2.306, 10.523], [3.51, 10.141, 9.983], [5.39, 8.622, 7.062]]}}, "structure_relaxed_by_dft": {"cubic_cell_side_angstrom": 11.329, "positions_angstrom": {"Hf": [[4.622, 4.648, 10.315], [8.318, 1.579, 2.466], [10.772, 8.309, 10.567], [0.102, 2.773, 2.485], [6.393, 0.107, 8.401], [0.869, 0.177, 8.903], [6.099, 5.701, 7.112], [5.419, 10.272, 1.707], [1.096, 5.136, 0.577], [4.824, 8.364, 4.099], [5.863, 1.624, 0.299], [7.522, 10.639, 4.835], [3.475, 11.28, 6.775], [3.312, 2.386, 2.043], [3.83, 2.99, 7.572], [1.802, 2.166, 5.351], [7.97, 7.107, 5.232], [2.889, 5.112, 3.981], [0.401, 3.556, 8.432], [8.466, 4.456, 4.136]], "La": [[2.274, 6.591, 9.091], [10.788, 10.876, 4.59], [8.968, 4.25, 11.011], [6.743, 7.744, 10.216], [9.103, 9.667, 7.682], [0.016, 7.27, 3.166], [5.996, 5.514, 2.093], [2.941, 7.794, 1.225], [8.915, 0.298, 10.655], [8.837, 2.366, 6.877], [1.492, 8.457, 6.473], [8.291, 8.741, 2.18], [5.501, 2.646, 4.648], [0.561, 10.946, 1.15], [9.826, 6.257, 8.141]], "N": [[0.974, 9.422, 3.204], [4.275, 2.951, 0.049], [1.538, 1.159, 3.083], [1.592, 3.059, 0.95], [0.327, 2.002, 9.713], [9.128, 7.194, 10.289], [3.791, 9.374, 5.608], [10.677, 10.342, 9.543], [6.357, 9.595, 3.475], [2.357, 1.548, 7.591], [7.979, 6.291, 3.292], [7.644, 7.031, 7.448], [6.83, 10.115, 6.72], [3.765, 9.483, 2.652], [2.182, 0.222, 10.591], [5.792, 7.118, 5.506], [3.286, 3.796, 5.817], [4.789, 7.048, 8.359], [0.047, 2.858, 6.442], [7.809, 2.406, 0.502], [4.196, 3.855, 3.03], [3.096, 5.765, 11.135], [9.786, 5.757, 5.359], [4.741, 0.911, 1.924], [1.204, 3.759, 4.009], [7.164, 4.395, 5.74], [8.06, 1.191, 8.63]], "O": [[7.222, 1.221, 4.316], [5.268, 0.503, 10.105], [8.909, 11.016, 3.197], [4.619, 10.191, 8.204], [1.57, 11.162, 5.665], [1.5, 6.492, 4.961], [4.145, 6.661, 3.176], [2.684, 3.872, 9.076], [2.19, 10.116, 8.103], [9.178, 0.116, 6.079], [5.108, 1.386, 7.171], [10.26, 1.303, 1.515], [2.195, 8.645, 10.48], [9.651, 2.742, 3.664], [8.752, 8.84, 4.681], [0.198, 7.755, 8.707], [5.339, 4.178, 8.407], [7.193, 11.22, 1.112], [0.803, 5.418, 7.443], [10.102, 9.519, 0.812], [0.333, 5.035, 10.057], [10.621, 4.436, 1.46], [6.446, 7.843, 1.221], [9.685, 3.939, 8.601], [4.7, 9.334, 0.014], [7.162, 3.469, 2.926], [1.747, 5.907, 2.4], [10.854, 9.125, 6.173], [3.654, 0.992, 4.927], [7.393, 9.934, 9.515], [6.385, 5.296, 11.029], [0.421, 7.18, 0.689]], "Zr": [[2.653, 10.709, 3.806], [0.248, 4.838, 5.591], [2.265, 2.307, 10.512], [3.501, 10.108, 9.948], [5.388, 8.591, 7.049]]}}, "run_times": ["melt and quench on the learned potential PET-MAD-S 1.6 (with VASP's single points, to correct its pressure), 6 runs (99 to 104 atoms): 5,124 to 7,078 s each on 4 vCPUs (Intel Xeon).", "r²SCAN+rVV10 relaxation in VASP, 6 runs (99 to 104 atoms): 610 to 1,912 s each on 16 vCPUs (AMD EPYC, Intel Xeon).", "r²SCAN response to a field in VASP, 4 runs (99 to 104 atoms): 1,983 to 2,763 s each on 16 vCPUs (AMD EPYC, Intel Xeon).", "r²SCAN+rVV10 force constants in VASP, 4 runs (99 to 104 atoms): 779 to 1,588 s each on 16 vCPUs (AMD EPYC).", "r²SCAN+rVV10 elastic constants in VASP, 6 runs (99 to 104 atoms): 1,811 to 3,402 s each on 16 vCPUs (AMD EPYC, Intel Xeon).", "HSE06 levels in VASP, 4 runs (99 to 104 atoms): 363 to 611 s each on 16 vCPUs (AMD EPYC, Intel Xeon).", "r²SCAN optical spectrum in VASP, 4 runs (99 to 104 atoms): 866 to 1,705 s each on 16 vCPUs (AMD EPYC)."]}